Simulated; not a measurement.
{"formula": "Cd(BH4)2", "space_group": "P4_2nm", "property": "second-order optical susceptibility", "method": {"name": "r²SCAN perturbation theory to third order, for the electrons at low frequency with the ions held", "program": "The DFT code, with our own scripts for the figures over directions", "known_error": "In our tests on 17 crystals with gaps over 1.5 eV in r²SCAN, a main entry was typically 15% from the one measured with infrared light and at worst 3 times it, in NaNO₂, and small entries were far rougher."}, "notes": ["The response has local fields but no excitons, and keeps r²SCAN's own gap, which is about 4.3 eV on its k-mesh, though a mesh can miss the band edges.", "d is half of χ⁽²⁾, in Voigt's notation with x, y and z along a, b and c. Symmetry, and Kleinman's at low frequency, gives the entries that aren't listed, and all change sign in the inverted crystal.", "A powder's d is Kurtz and Perry's root mean square over orientations, which ignores phase matching. The largest d is a size, without its sign.", "Miller's ratio is the powder's d over the cube of the mean linear susceptibility.", "The groups that contain hydrogen are held in one orientation here. In a real crystal such groups often turn or are disordered, which can average their share of the effect away.", "The remaining notes are on the crystal's structure and ground state.", "The gap in r²SCAN is typically 20 to 30% too narrow, by our tests."], "caution": "Some of these results are doubtful; see the notes after them.", "structure": {"cell": {"a": 6.014, "c": 5.771}, "sites": [["Cd", "2a", 0, 0, 0], ["B", "4c", 0.2291, 0.2291, 0.2683], ["H", "4c", 0.2042, 0.2042, 0.4733], ["H", "4c", 0.3669, 0.3669, 0.2016], ["H", "8d", 0.054, 0.3017, 0.1892]], "relaxed_in": "r²SCAN", "starting_structure": "a calculated one from the Materials Project"}, "values": {"powder_d_pm_per_V": 0.95, "largest_d_with_pump_and_harmonic_polarised_alike_pm_per_V": 2.33, "light_polarised_for_that_d": "along c", "d_pm_per_V": {"d33": 2.33, "d31": -0.28}, "refractive_indices_for_light_polarised": {"across c": 1.732, "along c": 1.708}, "miller_ratio_pm_per_V": 0.124}, "ground_state": {"method": "r²SCAN", "program": "dft", "energy_above_hull_meV_per_atom": 34, "magnetic_order": "none"}, "notes_on_the_results": {"notes": ["A vibration at Γ is imaginary, at 163i cm⁻¹, so in r²SCAN the crystal would distort, unless zero-point motion or heat holds it. The values are for the structure as it stands."]}, "run_times": {"this_property": ["r²SCAN DFPT Raman tensors and χ⁽²⁾ with their ground state (22 atoms, 3×3×3 k-mesh, 150-point k-mesh for the density and further k-points of its own for the field's response): 63 s on 16 vCPUs (Intel Xeon)."]}}